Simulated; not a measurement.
{"formula": "AgMnO4", "space_group": "P2_1/c", "property": "band gap under pressure", "method": {"name": "r²SCAN, from cells of slightly less and more volume with the shape and atoms relaxed, at 0 K", "program": "dft", "known_error": "In our tests of r²SCAN on nine mostly stiff crystals without moments, the gap's dE/d ln V was on average 1.0 eV from the measured one and its dE/dP 7 meV per GPa, though a soft crystal's error per GPa can be many times that."}, "notes": ["The remaining notes are on the crystal's structure and ground state.", "r²SCAN puts Cu's and Ag's filled d levels too high, so such a compound's gap is typically 0.8 to 1.5 eV too narrow, and can close."], "values": {"gap_slope_with_pressure_meV_per_GPa": -103, "gap_slope_with_log_volume_eV": 3.41, "least_direct_gap_slope_with_log_volume_eV": 3.4, "hydrostatic_bulk_modulus_GPa": 33.1}, "structure": {"cell": {"a": 5.568, "b": 8.269, "c": 8.687, "beta": 126.11}, "sites": [["Ag", "4e", 0.0986, 0.0395, 0.343], ["Mn", "4e", 0.3915, 0.6884, 0.6532], ["O", "4e", 0.1973, 0.646, 0.0892], ["O", "4e", 0.23, 0.5612, 0.4826], ["O", "4e", 0.2818, 0.2264, 0.788], ["O", "4e", 0.4212, 0.6152, 0.8369]], "relaxed_in": "r²SCAN", "starting_structure": "a measured one from the Crystallography Open Database"}, "ground_state": {"method": "r²SCAN", "program": "dft", "energy_above_hull_meV_per_atom": 75, "band_gap_eV": 0.73, "magnetic_order": "none"}, "notes_on_the_results": {"notes": ["With 2% less and more volume (steps of 0.02 in ln V), and the shape and atoms relaxed, the pressure changes by +0.73 and −0.59 GPa, which is a bulk modulus of 33.1 GPa. Each 1% of volume changes a by 0.44%, b by 0.45% and c by 0.02%, and the angles too.", "The r²SCAN gap changes by −69 meV when squeezed and by +67 meV when stretched, so dE/d ln V is 3.41 eV and dE/dP is −102.9 meV per GPa.", "The least direct gap changes by −69 meV when squeezed and by +67 meV when stretched, so its dE/d ln V is 3.40 eV and its dE/dP is −102.6 meV per GPa."]}, "run_times": {"this_property": ["r²SCAN relaxation in a fixed cell, 7 runs (24 atoms, 120 k-points): from 19 s (2 steps) to 36 s (5 steps) on 16 vCPUs (AMD EPYC), summing to 3.1 min.", "r²SCAN single point with band energies, 3 runs (24 atoms, 72 k-points): from 13 s to 15 s (both of those: bands at 55 k-points) on 16 vCPUs (AMD EPYC), summing to 41 s.", "Together these used 60 vCPU-minutes."]}}